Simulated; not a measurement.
{"formula": "BiCoSbO6", "space_group": "P4_2nm", "property": "lattice thermal conductivity", "of": {"temperature_K": 600}, "method": {"name": "the phonons' Boltzmann equation with three-phonon, four-phonon and isotope scattering but none by electrons or spins, and wave-like tunnelling between branches, on forces from r²SCAN+U", "program": "The DFT code, phono3py 4.13 and FourPhonon 1.3, with our own scripts for the force constants", "known_error": "In our test of r²SCAN near 300 K on 44 crystals that are bonded in three dimensions, it lay typically 13% above single crystals' measured values and 50% above polycrystals', and one in ten was off by a factor of 2. None of those was a metal or a magnet, or held hydrogen."}, "notes": ["Bi and Sb are ordered here on sites with like surroundings, over which a real sample may mix them at random. The conductivity is the ordered model's. Scattering by disorder is left out, so the disordered alloy's may be several times lower, above all where it mixes unlike masses.", "The conductivity is a mean over directions, for the perfect lattice as it is at 0 K, whether or not that survives to this temperature.", "The force constants were fitted to the forces in 40 randomly displaced supercells, without the long-range forces of Born charges, which need a gap.", "The strongest bonds set the cubic forces' share, which says little of a loosely held atom.", "The carriers' medians are weighted by the heat that each mode carries, and that of the free path needn't be the product of the other two. These medians follow whichever modes still carry the heat, so more scattering can raise them.", "Branches are counted from the lowest at each wavevector.", "The phonons' mesh has 405 wavevectors, and a listed mode's share of the heat is that of all its equivalent wavevectors together. The modes nearest Γ also stand for the longer waves that the mesh misses, so their shares, and those of the lowest frequencies, depend on the mesh.", "Tunnelling between branches is in the conductivity, and is left out of the shares of the heat and of the medians.", "The heat capacity and the diffusivity too are the vibrations' alone.", "The supercells' electrons are smeared by 0.2 eV, which weakens any anomaly that comes from the Fermi surface.", "Wavevectors q are in the reciprocal axes of the conventional cell.", "The vibrations are calculated without spin–orbit coupling, which can shift them with such heavy atoms.", "The remaining notes are on the crystal's structure and ground state.", "r²SCAN+U can choose the wrong magnetic order, or give one to a crystal that really has none."], "caution": "Some of these results are doubtful; see the notes after them.", "values": {"conductivity_W_per_m_K": 6.4, "conductivity_by_axis_W_per_m_K": {"a": 6.3, "b": 6.3, "c": 6.6}, "isotopically_pure_conductivity_W_per_m_K": 6.4, "conductivity_in_100_nm_grains_W_per_m_K": 4.5, "conductivity_by_axis_within_one_100_nm_grain_W_per_m_K": {"a": 4.6, "b": 4.6, "c": 4.2}, "frequency_below_which_heat_is_carried_in_100_nm_grains_cm-1": {"50%": 80, "90%": 197}, "percent_of_heat_by_the_lowest_three_branches_in_100_nm_grains": 60, "lattice_thermal_diffusivity_mm2_per_s": 2.0, "isochoric_heat_capacity_MJ_per_m3_K": 3.2, "heat_carriers": {"median_free_path_nm": 31, "median_speed_km_per_s": 3.1, "median_lifetime_ps": 8.7, "percent_of_heat_capacity_that_carries_half_the_heat": 0.86}, "frequency_below_which_heat_is_carried_cm-1": {"50%": 66, "90%": 160}, "percent_of_heat_by_frequency_cm-1": {"0 to 25": 8, "25 to 50": 23, "50 to 75": 25, "75 to 100": 18, "100 to 125": 11, "125 to 150": 3, "150 to 175": 2, "175 to 200": 2, "200 to 225": 2, "225 to 250": 2, "over 250": 4}, "percent_of_heat_by_branch": {"1": 29, "2": 19, "3": 21, "4": 7, "5": 9, "6": 2, "7 to 54": 13}, "modes_that_carry_the_most_heat": [{"branch": 3, "at": "q = (1/9, 0, 1/5)", "equivalent_wavevectors": 8, "frequency_cm-1": 63, "speed_km_per_s": 6.0, "lifetime_ps": 16, "percent_of_heat": 5.8}, {"branch": 3, "at": "q = (0, 0, 1/5)", "equivalent_wavevectors": 2, "frequency_cm-1": 48, "speed_km_per_s": 6.8, "lifetime_ps": 37, "percent_of_heat": 4.5}, {"branch": 3, "at": "q = (1/9, 0, 0)", "equivalent_wavevectors": 4, "frequency_cm-1": 41, "speed_km_per_s": 5.2, "lifetime_ps": 23, "percent_of_heat": 3.7}, {"branch": 1, "at": "q = (1/9, 0, 0)", "equivalent_wavevectors": 4, "frequency_cm-1": 25, "speed_km_per_s": 3.1, "lifetime_ps": 58, "percent_of_heat": 3.5}, {"branch": 1, "at": "q = (1/9, 0, 1/5)", "equivalent_wavevectors": 8, "frequency_cm-1": 32, "speed_km_per_s": 3.1, "lifetime_ps": 28, "percent_of_heat": 2.6}, {"branch": 1, "at": "q = (1/9, 1/9, 1/5)", "equivalent_wavevectors": 8, "frequency_cm-1": 32, "speed_km_per_s": 2.6, "lifetime_ps": 36, "percent_of_heat": 2.2}, {"branch": 1, "at": "q = (2/9, 1/9, 1/5)", "equivalent_wavevectors": 16, "frequency_cm-1": 51, "speed_km_per_s": 3.3, "lifetime_ps": 13, "percent_of_heat": 2.2}, {"branch": 2, "at": "q = (1/9, 0, 1/5)", "equivalent_wavevectors": 8, "frequency_cm-1": 42, "speed_km_per_s": 4.1, "lifetime_ps": 12, "percent_of_heat": 2.0}], "heat_capacity_weighted_anharmonic_linewidth_percent_of_frequency": 2.7, "cubic_forces_at_classical_thermal_displacements_percent_of_harmonic": 20, "four_phonon_percent_of_heat_carrying_phonons_scattering": 7, "tunnelling_percent_of_conductivity": 7}, "structure": {"cell": {"a": 4.753, "c": 9.578}, "sites": [["Bi", "2a", 0, 0, 0], ["Co", "2a", 0, 0, 0.3316], ["Sb", "2a", 0, 0, 0.6655], ["O", "4c", 0.1871, 0.1871, 0.5051], ["O", "4c", 0.1942, 0.1942, 0.8245], ["O", "4c", 0.2027, 0.2027, 0.1675]], "relaxed_in": "r²SCAN+U (U = 2.3 eV on Co)", "starting_structure": "a calculated one from the Alexandria database"}, "ground_state": {"method": "r²SCAN+U", "program": "dft", "energy_above_hull_meV_per_atom": 55, "magnetic_order": "antiferromagnetic"}, "notes_on_the_results": {"notes": ["The forces are those of the antiferromagnetic state that was calculated, at 0 K. Its spins or orbitals then have less symmetry than the crystal, so the fit averages the force constants over their domains, and misses the harmonic forces by 1.4%. Heat that the spins carry is left out, and so is their scattering of phonons. That scattering would lower the lattice's part, above all where the spins are disordered.", "In r²SCAN+U the crystal has no gap, or one of under 0.1 eV. Heat that electrons carry, which is most of a good metal's, is left out, and so is their scattering of phonons. In our test, InAs, InSb and black phosphorus, whose calculated gaps are under 0.1 eV, came within 13% of their measured conductivities. Cu, TiC and θ-TaN came within 15% of the lattice's part in published calculations that have that scattering, but W was 4 times as high. Al was about 2 to 3.5 times as high as published even without it. TiN, HfN, TaC and NbC, which were checked for their high values, were 4 to 9 times as high as published lattice parts.", "The conductivity would be 8% higher without four-phonon scattering, and unchanged in the relaxation-time approximation.", "Our own correction for the longest sound waves, which phono3py's mesh samples poorly, gives 13% of the conductivity.", "The grains' walls are taken to scatter every phonon. The conductivity in grains includes 0.45 W/(m K) of tunnelling, which was calculated again with the walls' scattering added to the modes' widths. The values by axis within one grain include tunnelling.", "Tunnelling isn't calculated again for the mean values without four-phonon scattering and with one isotope of each element, but is held at 0.45 W/(m K).", "By the fitted force constants, the lowest optical mode at Γ is 80 cm⁻¹, moving the atoms mostly perpendicular to c, with 72% of its kinetic energy on Bi and 20% on Sb; and the lowest mode of the waves that double the cell, at Z, is 51 cm⁻¹, moving the atoms mostly perpendicular to c, with 53% of its kinetic energy on Bi, 23% on Sb and 14% on O. A mode can be low because its atoms are heavy, so these shares needn't show which atom is held most loosely.", "A separate calculation of its harmonic spectrum, by frozen waves, found no imaginary mode at its own wavevectors.", "The remaining notes are on the crystal's structure and ground state.", "The crystal comes out as a metal with its U, which suits insulators: a U favours moments, and an order of charges or orbitals that would open a gap can be missed."]}, "run_times": {"this_property": ["Drawing of randomly displaced supercells: 3 s on 4 vCPUs (AMD EPYC).", "r²SCAN+U single point, 44 runs (spin-polarised): from 2.8 min (108 atoms, 24 k-points) to 22 min (180 atoms, 32 k-points) on 16 vCPUs (AMD EPYC), summing to 5.3 h.", "phono3py and FourPhonon, phonon Boltzmann transport with three-phonon scattering and randomly sampled four-phonon processes, after a fit of force constants to given forces (18 atoms, 405 three-phonon q-points): 2.8 min on 16 vCPUs (AMD EPYC).", "Together these used 86 vCPU-hours."]}}